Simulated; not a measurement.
{"formula": "GdFe3(BO3)4", "space_group": "R32", "property": "relaxed structure and ground state", "method": {"name": "BEEF-vdW", "program": "VASP 6.6.1", "in_general": "The crystal is relaxed with density functional theory in VASP, a plane-wave PAW code, using BEEF-vdW, a nonlocal van der Waals functional that was trained on molecules, solids and surfaces, with spin. DFT starts from a learned potential's guess (PET-MAD or PET-OMat) where that lies near the starting structure, and from the starting structure too where the guess goes far. A few collinear magnetic orders are tried wherever a moment survives, and the relaxation keeps the starting symmetry unless such an order lowers it. All this is at 0 K, for perfectly ordered crystals, without zero-point energy, spin–orbit coupling or a Hubbard U. VASP gives the energies, forces and stresses, and our own optimiser moves the atoms and the cell, with the stress corrected for the finite cutoff."}, "values": {"volume_Å3_per_atom": 10.43, "density_g_per_cm3": 4.46, "formation_energy_eV_per_atom": -2.124, "band_gap_eV": 1.14, "least_direct_gap_eV": 1.18, "magnetic_order": "antiferromagnetic", "net_spin_moment_μB_per_formula_unit": 0.0, "largest_atomic_spin_moment_μB": 6.84}, "structure": {"cell": {"a": 9.669, "c": 7.731}, "sites": [["Gd", "3a", 0, 0, 0], ["Fe", "9d", 0.5478, 0, 0], ["B", "3b", 0, 0, 0.5], ["B", "9e", 0.4495, 0, 0.5], ["O", "9e", 0.5925, 0, 0.5], ["O", "9e", 0.8567, 0, 0.5], ["O", "18f", 0.0227, 0.2108, 0.1824]], "relaxed_in": "BEEF-vdW", "starting_structure": "a measured one from the Crystallography Open Database", "before_relaxation": {"space_group": "R32", "cell": {"a": 9.52, "c": 7.544}, "sites": [["Gd", "3a", 0, 0, 0], ["Fe", "9d", 0.5499, 0, 0], ["B", "3b", 0, 0, 0.5], ["B", "9e", 0.4474, 0, 0.5], ["O", "9e", 0.5913, 0, 0.5], ["O", "9e", 0.8558, 0, 0.5], ["O", "18f", 0.0254, 0.2125, 0.1824]]}}, "measured": ["Measured at 297 K: a = 9.520 Å and c = 7.544 Å (Klimin et al., Acta Crystallographica B, 2005; COD 2100206). The relaxed volume is 5.7% larger. In the measured cell, the relaxed fractional coordinates put every atom within 0.03 Å of its measured place."], "notes_on_the_results": {"notes": ["Relaxed GdFe₃(BO₃)₄: space group R32, 20 atoms in the primitive cell, 10.43 Å³ per atom, 4.46 g/cm³", "Neighbours: Gd has 6 O at 2.40 Å [distorted GdO₆ trigonal prism; 6 more O at 3.20 Å]. Fe has 6 O (2 at 2.00, 2 at 2.06 and 2 at 2.08 Å) [FeO₆ octahedron, angles 76 to 102°]. B1 and B2 have 3 O at 1.38 to 1.39 Å. O1 and O2 have 1 B at 1.38 to 1.39 Å and 2 Fe at 2.06 to 2.08 Å. O3 has 1 B at 1.38 Å, 1 Fe at 2.00 Å (B–O–Fe 131°) and 1 Gd at 2.40 Å. The shortest Fe–Fe distance is 3.26 Å and Gd–Fe 3.83 Å.", "Formation energy: −2.124 eV per atom, from hcp Gd (space group P6_3/mmc, antiferromagnetic in BEEF-vdW, unlike the real metal), ferromagnetic bcc Fe (space group Im-3m), α-rhombohedral B (space group R-3m) and O₂ molecules.", "Magnetism: antiferromagnetic, with no net moment. Fe spins are opposed in all of the Fe–Fe pairs at 3.26 Å and in all at 4.42 Å. Gd spins are opposed in all of the Gd–Gd pairs at 6.15 Å and in none at 7.60 Å. The spins form alternating (001) layers, 2.6 Å apart. The moments within atomic spheres, whose radii are about 0.4 of each atom's shortest bond and so grow with it, are Gd ±6.84, Fe ±3.83, O3 ±0.08 μB.", "This is the lowest state found from ten collinear starts. On the structure relaxed from parallel spins, rougher runs with fewer k-points give the states these energies in meV per Gd or Fe atom, by the share of pairs that are opposed: this order (all of Fe–Fe at 3.25 Å, all at 4.44 Å and all of Fe–Gd at 3.83 Å), −51; all of Fe–Fe at 3.25 Å, all at 4.44 Å and none of Fe–Gd at 3.83 Å, −49; all of Fe–Fe at 3.25 Å, 1/3 at 4.44 Å and 2/3 of Fe–Gd at 3.83 Å, −46; Fe opposed to Gd (none of Fe–Fe at 3.25 Å, none at 4.44 Å and all of Fe–Gd at 3.83 Å), −3.2; parallel, 0. With each relaxed and with the full k-points, this state lies 49 meV per Gd or Fe atom below parallel spins. The list leaves out further states, from −41 up.", "Band gap (BEEF-vdW): 1.14 eV, indirect. The least direct gap is 1.18 eV. That is in the zone of the magnetic cell, which is twice as large as the crystal's primitive cell and folds its bands."]}, "run_times": {"this_calculation": ["VASP, BEEF-vdW single point, 15 runs (spin-polarised): from 4.5 min (20 atoms, 3×3×3 k-mesh, light settings) to 91 min (40 atoms, 50 k-points) on 32 vCPUs, summing to 7.0 h.", "The learned potential PET-OMat, finite-difference Hessian to precondition DFT's relaxation, 2 runs: 10 s (20 atoms) and 12 s (40 atoms) on 4 vCPUs (AMD EPYC).", "VASP, BEEF-vdW relaxation, 2 runs (spin-polarised): 17 min (20 atoms, 54 k-points, 4 steps) and 58 min (40 atoms, 3×3×3 k-mesh, 5 steps) on 32 vCPUs.", "VASP, BEEF-vdW single point with band energies (40 atoms, 50 k-points, bands at 79 k-points, spin-polarised): 2.1 h on 32 vCPUs (AMD EPYC).", "Together these used 332 vCPU-hours."]}}